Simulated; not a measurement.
{"formula": "Na2AgSnCl8", "space_group": "P-1", "property": "altermagnetism and spin splitting", "method": {"name": "r²SCAN+rVV10", "program": "dft", "known_error": "Its classing of a given order agreed with a second analysis for all 137 antiferromagnets in our tests, so it is as sure as the calculated order and structure."}, "notes": ["The values leave out spin–orbit coupling.", "The remaining notes are on the crystal's structure and ground state.", "Without a U, the gap in r²SCAN+rVV10 of a compound with moments on an open d shell can be several times too narrow.", "r²SCAN+rVV10 can choose the wrong magnetic order, or give one to a crystal that really has none."], "caution": "The crystal's structure or ground state is in some doubt; see the notes after the results.", "values": {"is_altermagnet": false, "largest_spin_moment_within_a_sphere_μB": 0.37}, "structure": {"cell": {"a": 6.414, "b": 6.897, "c": 7.782, "alpha": 71.89, "beta": 69.83, "gamma": 72.33}, "sites": [["Na", "2i", 0.44, 0.3811, 0.2868], ["Ag", "1a", 0, 0, 0], ["Sn", "1b", 0, 0, 0.5], ["Cl", "2i", 0.2352, 0.0884, 0.6498], ["Cl", "2i", 0.2154, 0.6388, 0.5481], ["Cl", "2i", 0.2713, 0.0876, 0.1966], ["Cl", "2i", 0.2123, 0.6467, 0.032]], "relaxed_in": "r²SCAN+rVV10", "starting_structure": "a calculated one from the Alexandria database"}, "ground_state": {"method": "r²SCAN+rVV10", "program": "dft", "energy_above_hull_meV_per_atom": 47, "magnetic_order": "antiferromagnetic"}, "notes_on_the_results": {"notes": ["In the calculated order, spins are parallel out to 6.41 Å, and opposed in all of the Ag–Ag pairs at 6.90 Å and in all at 7.78 Å. The real crystal's pattern can be another.", "It isn't an altermagnet, since a translation takes one spin's atoms to the other's, which makes the two spins' bands the same at every k-point. None of the orders that were searched is one.", "The remaining notes are on the crystal's structure and ground state.", "The crystal's relaxation moved far from the starting structure."]}}